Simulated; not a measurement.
{"formula": "PdAu3", "space_group": "Pm-3m", "property": "relaxed structure and ground state", "method": {"name": "vdW-DF2", "program": "VASP 6.6.1", "in_general": "The crystal is relaxed with density functional theory in VASP, a plane-wave PAW code, using vdW-DF2, a nonlocal van der Waals functional, with spin. DFT starts from a learned potential's guess (PET-MAD or PET-OMat) where that lies near the starting structure, and from the starting structure too where the guess goes far. A few collinear magnetic orders are tried wherever a moment survives, and the relaxation keeps the starting symmetry unless such an order lowers it. All this is at 0 K, for perfectly ordered crystals, without zero-point energy, spin–orbit coupling or a Hubbard U. VASP gives the energies, forces and stresses, and our own optimiser moves the atoms and the cell, with the stress corrected for the finite cutoff.", "caveats": ["It usually exists as a random alloy. This is an ordered model of it, of the Cu₃Au type."]}, "structure": {"cell": {"a": 4.274}, "sites": [["Pd", "1a", 0, 0, 0], ["Au", "3c", 0, 0.5, 0.5]], "relaxed_in": "vdW-DF2", "starting_structure": "a calculated one from the Materials Project", "before_relaxation": {"space_group": "Pm-3m", "cell": {"a": 4.071}, "sites": [["Pd", "1a", 0, 0, 0], ["Au", "3c", 0, 0.5, 0.5]]}}, "values": {"volume_Å3_per_atom": 19.52, "density_g_per_cm3": 14.83, "formation_energy_eV_per_atom": -0.074, "band_gap_eV": 0.0, "magnetic_order": "none"}, "notes_on_the_results": {"notes": ["Relaxed PdAu₃: space group Pm-3m, 4 atoms in the primitive cell, 19.52 Å³ per atom, 14.83 g/cm³", "Neighbours: Pd has 12 Au at 3.02 Å [cuboctahedron]. Au has 4 Pd at 3.02 Å and 8 Au at 3.02 Å [cuboctahedron].", "Formation energy: −0.074 eV per atom, from fcc Pd (space group Fm-3m, ferromagnetic in vdW-DF2, unlike the real metal) and fcc Au (space group Fm-3m).", "Magnetism: no moments. No lower state came from starting with parallel spins.", "Band gap (vdW-DF2): none, so it is a metal. The density of states at the Fermi level, averaged over about 0.1 eV, is 0.43 per eV per atom."]}, "run_times": {"this_calculation": ["The learned potential PET-MAD, first guess at the structure, which DFT may not use (4 atoms): 17 s on 4 vCPUs (AMD EPYC).", "VASP, vdW-DF2 single point, 3 runs (4 atoms, light settings): from 21 s (54 k-points, spin-polarised) to 59 s (500 k-points, spin-polarised) on 16 vCPUs, summing to 1.7 min.", "The learned potential PET-OMat, finite-difference Hessian to precondition DFT's relaxation, 2 runs (4 atoms): 9 to 10 s each on 4 vCPUs (AMD EPYC).", "VASP, vdW-DF2 relaxation, 2 runs (4 atoms): 78 s (256 k-points, 4 steps) and 2.0 min (1,458 k-points, 3 steps) on 16 vCPUs.", "VASP, vdW-DF2 single point with band energies (4 atoms, 9×9×9 k-mesh, bands at 68 k-points): 49 s on 16 vCPUs (AMD EPYC).", "Together these used 95 vCPU-minutes."]}}